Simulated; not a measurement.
{"formula": "SnI2", "space_group": "C2/m", "property": "surface energy and band edges", "of": {"face": "(0 0 1)", "termination": "half a plane of Sn, with I at 0.85 Å beneath it as cut"}, "method": {"name": "r²SCAN+rVV10 on a slab, with HSE06 for the band edges that are marked so", "program": "dft", "known_error": "In our tests on ten faces, ionisation energies were on average 0.4 eV off in HSE06 and 0.8 in r²SCAN, and up to 1.1 and 1.7 too low (MgO), and seven faces' affinities 0.3 and 0.4 eV off on average, and up to 0.9 and 1.2; the surface energy is untested."}, "notes": ["Layers, chains or molecules can stay where the learned potential left them, with forces under the limit, so the outer atoms' moves are unsure.", "The cut leaves half of one plane on each side, and a face that ends in a whole plane can have very different values.", "The cut breaks 9.5 Sn–I (3.15 to 3.19 Å) bonds per nm², for the two new faces together.", "The slab is bare and stoichiometric. A learned potential (PET-OMat) chose its cut and starting positions, from which r²SCAN+rVV10 relaxed it, with its middle held. A reconstruction may have been missed.", "The remaining notes are on the crystal's structure and ground state.", "The gap of a halide in r²SCAN+rVV10 is typically 25 to 35% too narrow, by our tests.", "With spin–orbit coupling a gap in r²SCAN+rVV10 is usually too narrow, so it needn't be nearer the real one than the gap without."], "structure": {"cell": {"a": 14.224, "b": 4.447, "c": 10.924, "beta": 92.15}, "sites": [["Sn", "2a", 0, 0, 0], ["Sn", "4i", 0.267, 0, 0.308], ["I", "4i", 0.0787, 0, 0.7308], ["I", "4i", 0.3528, 0, 0.9224], ["I", "4i", 0.3604, 0, 0.5609]], "relaxed_in": "r²SCAN+rVV10", "starting_structure": "a calculated one from the Materials Project", "slab": {"atoms": 36, "thickness_A": 21.8, "surface_cell": {"a": 7.45, "b": 8.89, "gamma": 72.6}}}, "values": {"surface_energy_J_per_m2": 0.24, "ionisation_energy_eV": 5.34, "electron_affinity_eV": 3.52, "ionisation_energy_hse06_eV": 5.53, "electron_affinity_hse06_eV": 3.36, "gap_at_face_eV": 1.82, "tensile_surface_stress_averaged_over_directions_N_per_m": 0.2, "outer_atoms_move_out_from_slab_middle_A": {"Sn": -0.2}}, "measured": ["Measured on SnI2 (C2/m): ionisation energy 5.64 eV (film, UPS)."], "ground_state": {"method": "r²SCAN+rVV10", "program": "dft", "energy_above_hull_meV_per_atom": 0, "magnetic_order": "none"}, "notes_on_the_results": {"notes": ["The values leave out spin–orbit coupling, which takes the crystal's gap from 1.82 to 1.67 eV, and can move both band edges.", "Another cut of this face gives 0.21 J/m², as the mean of its two sides."]}, "run_times": {"this_property": ["The learned potential PET-OMat, first guess at the structure, which DFT may not use (9 atoms): 7 s on 4 vCPUs (AMD EPYC).", "The learned potential PET-OMat, screening and relaxations of candidate slabs, 3 runs (at most 128 atoms): from 32 s (1 face) to 5.8 min (16 faces) on 16 vCPUs (AMD EPYC), summing to 7.4 min.", "r²SCAN+rVV10 relaxation in a fixed cell, 10 runs (cell with vacuum): from 17 s (9 atoms, 16 k-points, 7 steps) to 67 s (36 atoms, 6 k-points, 7 steps) on 16 vCPUs (AMD EPYC), summing to 6.0 min.", "r²SCAN+rVV10 single point, 11 runs: from 7 s (18 atoms, 3×3×3 k-mesh) to 45 s (54 atoms, 6 k-points, cell with vacuum) on 16 vCPUs (AMD EPYC), summing to 3.8 min.", "r²SCAN+rVV10 single point, 11 runs: from 9 s (9 atoms, 9 k-points, cell with vacuum) to 39 s (18 atoms, 15 k-points, cell with vacuum) on 4 vCPUs (AMD EPYC), summing to 3.9 min.", "r²SCAN+rVV10 single point with band energies, 5 runs (cell with vacuum): from 37 s (18 atoms, 15 k-points, bands at 32 k-points) to 2.0 min (54 atoms, 6 k-points, bands at 17 k-points) on 16 vCPUs (AMD EPYC), summing to 5.5 min.", "r²SCAN+rVV10 single point with band energies, 2 runs (9 atoms, bands at 1 k-point): 7 s (24 k-points) and 8 s (30 k-points) on 4 vCPUs (AMD EPYC).", "HSE06 single point with band energies (9 atoms, 30 k-points, bands at 7 k-points): 40 s on 16 vCPUs (AMD EPYC).", "HSE06 single point, 5 runs (cell with vacuum): from 15 s (9 atoms, 9 k-points) to 2.5 min (36 atoms, 4 k-points) on 16 vCPUs (AMD EPYC), summing to 5.0 min.", "Together these used 7.8 vCPU-hours.", "These runs were for 5 cuts of its faces together."]}}